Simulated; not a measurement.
{"formula": "Y2Pd9Sn", "space_group": "P4/mmm", "property": "Bader charges", "method": {"name": "r²SCAN, with Bader's analysis of the density", "program": "our DFT code", "known_error": "In our tests on over 100 crystals, our DFT code's and VASP's mean charges of an element differed by 0.01 e in the median, and by about 0.3 e at most, in perchlorates, where our DFT code's match a calculation with all the electrons."}, "notes": ["Sites are numbered by element in the order of the structure's list, and are given only where an element's atoms differ by 0.05 e or more.", "A Bader charge is not an oxidation state: in a salt it's usually smaller, and in an alloy it also counts how the atoms share the space.", "Our own script averages the atoms' charges, and gives any maximum of the density on a bond between two like atoms of a non-metal or metalloid to those atoms.", "Electrons between the atoms, as in an electride, count as an atom's unless the density has a maximum there.", "The values leave out spin–orbit coupling."], "values": {"mean_charges_e": {"Y": 1.74, "Pd": -0.48, "Sn": 0.88}, "charges_of_unlike_sites_e": {"Pd1": -0.27, "Pd2": -0.58, "Pd3": -0.58, "Pd4": -0.44}, "mean_basin_volumes_Å3": {"Y": 13.2, "Pd": 17.7, "Sn": 15.6}}, "structure": {"cell": {"a": 4.08, "c": 12.105}, "sites": [["Y", "2g", 0, 0, 0.3308], ["Pd", "1c", 0.5, 0.5, 0], ["Pd", "2e", 0, 0.5, 0.5], ["Pd", "2h", 0.5, 0.5, 0.3289], ["Pd", "4i", 0, 0.5, 0.1589], ["Sn", "1a", 0, 0, 0]], "relaxed_in": "r²SCAN", "starting_structure": "a calculated one from the Alexandria database"}, "ground_state": {"method": "r²SCAN", "program": "our DFT code", "energy_above_hull_meV_per_atom": 5, "magnetic_order": "none"}, "run_times": {"this_property": ["Our DFT code, r²SCAN single point with Bader charges (12 atoms, 432 k-points): 34 s on 4 vCPUs (AMD EPYC)."]}}